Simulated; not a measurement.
{"series": "Ions by the loss of Br from IrClBrₙ, in the gas", "what_changes": "the number of Br ligands, n", "about": "These values are gathered from the members' own records, and the series may have further members that aren't given here. A pair of members is compared in the methods that have both. The methods disagree on it if two put it in opposite orders, each by more than any stated margin, and it's otherwise too close to tell if one is within that margin. Signs are counted likewise. A percentage is null where the mean size is within the margin. Agreement between methods doesn't show that they're right.", "quantities": [{"quantity": "the threshold at 0 K of dissociative attachment, with the electron on what is lost, in eV", "methods_and_checks": ["A threshold is the least energy that an electron has to bring for the parts at rest, with no barrier or resonance calculated, and a negative one means that the step gives out energy. Single points in PySCF, in a triple-zeta basis with diffuse functions (quadruple zeta for CCSD(T)), on ωB97X-D3(BJ) structures, with a shared spin–orbit shift and, unless the value is vertical, zero-point energy. A member may never have been made. Each ion has the lowest form that any start reached. Other isomers weren't searched for, and may lie lower. Thresholds of attachment aren't checked against measurements."], "members": [{"member": "e⁻ + IrClBr → IrCl + Br⁻", "ωB97M-V": 0.08, "PBE0-D3(BJ)": 0.26, "r²SCAN-D4": 0.36, "B2GP-PLYP-D3(BJ)": 0.19, "CCSD(T)": 0.19}, {"member": "e⁻ + IrClBr2 → IrClBr + Br⁻", "ωB97M-V": -1.42, "PBE0-D3(BJ)": -1.11, "r²SCAN-D4": -1.02, "B2GP-PLYP-D3(BJ)": -1.09, "CCSD(T)": -1.27}, {"member": "e⁻ + IrClBr3 → IrClBr2 + Br⁻", "note": "The methods disagree on the spin of IrClBr3: the quartet is lower in PBE0-D3(BJ) and r²SCAN-D4, by up to 0.16 eV. The relaxed IrClBr3 is taken as the doublet in every method.", "ωB97M-V": -1.61, "PBE0-D3(BJ)": -1.41, "r²SCAN-D4": -1.33, "B2GP-PLYP-D3(BJ)": -1.27, "CCSD(T)": -1.54}], "agreement": {"margin": 0.05, "all methods": {"on_each_member's_sign": {"agree": 3, "disagree": 0}, "on_each_pair's_order": {"agree": 3, "disagree": 0}}, "PBE0-D3(BJ) against ωB97M-V": {"on_each_member's_sign": {"agree": 3, "disagree": 0}, "on_each_pair's_order": {"agree": 3, "disagree": 0}, "mean_difference": 0.23, "mean_absolute_difference_as_percent_of_the_mean_size": 22.2, "mean_absolute_difference_in_changes_between_members_as_percent_of_their_mean_size": 7.7}, "r²SCAN-D4 against ωB97M-V": {"on_each_member's_sign": {"agree": 3, "disagree": 0}, "on_each_pair's_order": {"agree": 3, "disagree": 0}, "mean_difference": 0.32, "mean_absolute_difference_as_percent_of_the_mean_size": 30.9, "mean_absolute_difference_in_changes_between_members_as_percent_of_their_mean_size": 7.1}, "B2GP-PLYP-D3(BJ) against ωB97M-V": {"on_each_member's_sign": {"agree": 3, "disagree": 0}, "on_each_pair's_order": {"agree": 3, "disagree": 0}, "mean_difference": 0.26, "mean_absolute_difference_as_percent_of_the_mean_size": 25.1, "mean_absolute_difference_in_changes_between_members_as_percent_of_their_mean_size": 13.6}, "CCSD(T) against ωB97M-V": {"on_each_member's_sign": {"agree": 3, "disagree": 0}, "on_each_pair's_order": {"agree": 3, "disagree": 0}, "mean_difference": 0.11, "mean_absolute_difference_as_percent_of_the_mean_size": 10.6, "mean_absolute_difference_in_changes_between_members_as_percent_of_their_mean_size": 4.7}}}, {"quantity": "the threshold at 0 K of dissociative ionisation, in eV", "methods_and_checks": ["A threshold is the least energy that an electron has to bring for the parts at rest, with no barrier or resonance calculated, and a negative one means that the step gives out energy. Single points in PySCF, in a triple-zeta basis with diffuse functions (quadruple zeta for CCSD(T)), on ωB97X-D3(BJ) structures, with a shared spin–orbit shift and, unless the value is vertical, zero-point energy. A member may never have been made. Each ion has the lowest form that any start reached. Other isomers weren't searched for, and may lie lower. The check that follows covers only the members that are marked as within it. On 16 measured thresholds of dissociative ionisation (of halomethanes, three hydrides and three carbonyls), ωB97M-V is off by a mean of 0.25 eV (2.1%), which passes the limit of 3% that was set beforehand, as do its trends."], "members": [{"member": "e⁻ + IrClBr → IrCl⁺ + Br + 2 e⁻", "note": "The spin–orbit shift, which is only rough for a transition metal's ions, is 0.38 eV for this value.", "ωB97M-V": 12.34, "PBE0-D3(BJ)": 12.49, "r²SCAN-D4": 12.74, "B2GP-PLYP-D3(BJ)": 12.51, "CCSD(T)": 12.48}, {"member": "e⁻ + IrClBr2 → IrClBr⁺ + Br + 2 e⁻", "note": "The triplet of IrClBr⁺ lies too close to its quintet to be sure of its spin.", "ωB97M-V": 11.72, "PBE0-D3(BJ)": 11.74, "r²SCAN-D4": 11.84, "B2GP-PLYP-D3(BJ)": 11.82, "CCSD(T)": 11.79}, {"member": "e⁻ + IrClBr3 → IrClBr2⁺ + Br + 2 e⁻", "note": "The methods disagree on the spin of IrClBr3: the quartet is lower in PBE0-D3(BJ) and r²SCAN-D4, by up to 0.16 eV. The relaxed IrClBr3 is taken as the doublet in every method. The methods disagree on the spin of IrClBr2⁺: the doublet is lower in B2GP-PLYP-D3(BJ), by up to 0.04 eV. The relaxed IrClBr2⁺ is taken as the quartet in every method.", "ωB97M-V": 11.05, "PBE0-D3(BJ)": 11.02, "r²SCAN-D4": 10.96, "B2GP-PLYP-D3(BJ)": 11.04, "CCSD(T)": 11.02}], "agreement": {"margin": 0.05, "all methods": {"on_each_member's_sign": {"agree": 3, "disagree": 0}, "on_each_pair's_order": {"agree": 3, "disagree": 0}}, "PBE0-D3(BJ) against ωB97M-V": {"on_each_member's_sign": {"agree": 3, "disagree": 0}, "on_each_pair's_order": {"agree": 3, "disagree": 0}, "mean_difference": 0.0467, "mean_absolute_difference_as_percent_of_the_mean_size": 0.6, "mean_absolute_difference_in_changes_between_members_as_percent_of_their_mean_size": 14.0}, "r²SCAN-D4 against ωB97M-V": {"on_each_member's_sign": {"agree": 3, "disagree": 0}, "on_each_pair's_order": {"agree": 3, "disagree": 0}, "mean_difference": 0.143, "mean_absolute_difference_as_percent_of_the_mean_size": 1.7, "mean_absolute_difference_in_changes_between_members_as_percent_of_their_mean_size": 38.0}, "B2GP-PLYP-D3(BJ) against ωB97M-V": {"on_each_member's_sign": {"agree": 3, "disagree": 0}, "on_each_pair's_order": {"agree": 3, "disagree": 0}, "mean_difference": 0.0867, "mean_absolute_difference_as_percent_of_the_mean_size": 0.8, "mean_absolute_difference_in_changes_between_members_as_percent_of_their_mean_size": 14.0}, "CCSD(T) against ωB97M-V": {"on_each_member's_sign": {"agree": 3, "disagree": 0}, "on_each_pair's_order": {"agree": 3, "disagree": 0}, "mean_difference": 0.06, "mean_absolute_difference_as_percent_of_the_mean_size": 0.7, "mean_absolute_difference_in_changes_between_members_as_percent_of_their_mean_size": 13.2}}}, {"quantity": "the threshold at 0 K of dissociative attachment, with the electron on what remains, in eV", "methods_and_checks": ["A threshold is the least energy that an electron has to bring for the parts at rest, with no barrier or resonance calculated, and a negative one means that the step gives out energy. Single points in PySCF, in a triple-zeta basis with diffuse functions (quadruple zeta for CCSD(T)), on ωB97X-D3(BJ) structures, with a shared spin–orbit shift and, unless the value is vertical, zero-point energy. A member may never have been made. Each ion has the lowest form that any start reached. Other isomers weren't searched for, and may lie lower. Thresholds of attachment aren't checked against measurements."], "members": [{"member": "e⁻ + IrClBr → IrCl⁻ + Br", "note": "The doublet of IrCl⁻ lies too close to its quartet to be sure of its spin.", "ωB97M-V": 1.56, "PBE0-D3(BJ)": 1.68, "r²SCAN-D4": 1.74, "B2GP-PLYP-D3(BJ)": 1.55, "CCSD(T)": 1.46}, {"member": "e⁻ + IrClBr2 → IrClBr⁻ + Br", "ωB97M-V": -1.3, "PBE0-D3(BJ)": -0.84, "r²SCAN-D4": -0.62, "B2GP-PLYP-D3(BJ)": -0.97, "CCSD(T)": -1.13}, {"member": "e⁻ + IrClBr3 → IrClBr2⁻ + Br", "note": "The methods disagree on the spin of IrClBr3: the quartet is lower in PBE0-D3(BJ) and r²SCAN-D4, by up to 0.16 eV. The relaxed IrClBr3 is taken as the doublet in every method. The quartet of IrClBr2⁻ lies too close to its doublet to be sure of its spin.", "ωB97M-V": -1.93, "PBE0-D3(BJ)": -1.4, "r²SCAN-D4": -1.09, "B2GP-PLYP-D3(BJ)": -1.36, "CCSD(T)": -1.72}], "agreement": {"margin": 0.05, "all methods": {"on_each_member's_sign": {"agree": 3, "disagree": 0}, "on_each_pair's_order": {"agree": 3, "disagree": 0}}, "PBE0-D3(BJ) against ωB97M-V": {"on_each_member's_sign": {"agree": 3, "disagree": 0}, "on_each_pair's_order": {"agree": 3, "disagree": 0}, "mean_difference": 0.37, "mean_absolute_difference_as_percent_of_the_mean_size": 23.2, "mean_absolute_difference_in_changes_between_members_as_percent_of_their_mean_size": 11.7}, "r²SCAN-D4 against ωB97M-V": {"on_each_member's_sign": {"agree": 3, "disagree": 0}, "on_each_pair's_order": {"agree": 3, "disagree": 0}, "mean_difference": 0.567, "mean_absolute_difference_as_percent_of_the_mean_size": 35.5, "mean_absolute_difference_in_changes_between_members_as_percent_of_their_mean_size": 18.9}, "B2GP-PLYP-D3(BJ) against ωB97M-V": {"on_each_member's_sign": {"agree": 3, "disagree": 0}, "on_each_pair's_order": {"agree": 3, "disagree": 0}, "mean_difference": 0.297, "mean_absolute_difference_as_percent_of_the_mean_size": 19.0, "mean_absolute_difference_in_changes_between_members_as_percent_of_their_mean_size": 16.6}, "CCSD(T) against ωB97M-V": {"on_each_member's_sign": {"agree": 3, "disagree": 0}, "on_each_pair's_order": {"agree": 3, "disagree": 0}, "mean_difference": 0.0933, "mean_absolute_difference_as_percent_of_the_mean_size": 10.0, "mean_absolute_difference_in_changes_between_members_as_percent_of_their_mean_size": 8.9}}}]}